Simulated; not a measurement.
{"formula": "BaSrCd2F8", "space_group": "I-4", "property": "Bader charges", "method": {"name": "r²SCAN, with Bader's analysis of the density", "program": "our DFT code", "known_error": "In our tests on over 100 crystals, our DFT code's and VASP's mean charges of an element differed by 0.01 e in the median, and by about 0.3 e at most, in perchlorates, where our DFT code's match a calculation with all the electrons."}, "notes": ["A Bader charge is not an oxidation state: in a salt it's usually smaller, and in an alloy it also counts how the atoms share the space.", "Our own script averages the atoms' charges, and gives any maximum of the density on a bond between two like atoms of a non-metal or metalloid to those atoms.", "The remaining notes are on the crystal's structure and ground state.", "The gap of a halide in r²SCAN is typically 25 to 35% too narrow, by our tests."], "structure": {"cell": {"a": 5.741, "c": 11.493}, "sites": [["Ba", "2a", 0, 0, 0], ["Sr", "2c", 0, 0.5, 0.25], ["Cd", "2b", 0, 0, 0.5], ["Cd", "2d", 0, 0.5, 0.75], ["F", "8g", 0.2095, 0.2357, 0.3877], ["F", "8g", 0.229, 0.7295, 0.855]], "relaxed_in": "r²SCAN", "starting_structure": "a calculated one from the Alexandria database"}, "values": {"mean_charges_e": {"Ba": 1.71, "Sr": 1.72, "Cd": 1.52, "F": -0.81}, "mean_basin_volumes_Å3": {"Ba": 22.9, "Sr": 16.4, "Cd": 14.9, "F": 14.9}}, "ground_state": {"method": "r²SCAN", "program": "our DFT code", "energy_above_hull_meV_per_atom": 49, "magnetic_order": "none"}, "run_times": {"this_property": ["Our DFT code, r²SCAN single point with Bader charges (12 atoms, 200 k-points): 32 s on 4 vCPUs (Intel Xeon)."]}}